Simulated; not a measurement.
{"formula": "KNpN2", "space_group": "C2/m", "property": "effective masses", "method": {"name": "r²SCAN without spin–orbit coupling or phonons, as the bare bands' conductivity masses, averaged over each edge's carriers at 300 K", "program": "The DFT code and BoltzTraP2 26.3.1"}, "notes": ["A carrier's mass is the harmonic mean over directions.", "The distance to the next band is the least at one k-point, among the states within 0.1 eV of the edge.", "The moments are held in their order, which a real crystal may have lost at 300 K. Another order, even of nearly the same energy, can halve or double a heavy mass.", "Values are capped at 50 mₑ. A heavier mass is only rough, and the interpolation's noise can make it far too light.", "In reality an actinide's 5f bands are much changed by spin–orbit coupling and by correlation, which are left out, so the figures for any edge that is made of them are only a rough guide.", "The remaining notes are on the crystal's structure and ground state.", "A partly filled 5f shell has several states in r²SCAN, and a calculation can end in one that is up to 0.1 eV per atom above the lowest, with another gap and another ranking of the magnetic orders. An order of the 5f electrons can distort a crystal far more here than it really does: in our tests it strained a cubic one by 3.5%.", "The ground state's moments on neptunium are the spins alone, without the orbital moments that spin–orbit coupling brings. The real moments on neptunium, and their order, may be quite different, or they may vanish.", "r²SCAN puts the filled 5f levels of neptunium too high and the empty ones too low, so the real gap may be much wider than r²SCAN's.", "With spin–orbit coupling a gap in r²SCAN is usually too narrow, so it needn't be nearer the real one than the gap without.", "r²SCAN can choose the wrong magnetic order, or give one to a crystal that really has none."], "caution": "Some of these results are doubtful; see the notes after them.", "values": {"electron_mass_mₑ": 5.0, "electron_masses_by_direction_mₑ": {"along b": 2.7, "at 12° from the normal to the bc plane": 6.8, "at 12° from c": 12}, "electron_density_of_states_mass_mₑ": 11, "effective_density_of_conduction_states_at_300_K_per_cm3": 9.7e+20, "distance_to_the_next_conduction_band_of_its_spin_eV": 0.24, "hole_mass_mₑ": "over 50", "hole_masses_by_direction_mₑ": {"along b": 32, "at 13° from [101]": 49, "at 19° from [10−1]": "over 50"}, "hole_density_of_states_mass_mₑ": 29, "effective_density_of_valence_states_at_300_K_per_cm3": 4e+21, "distance_to_the_next_valence_band_of_its_spin_eV": 0.0}, "structure": {"cell": {"a": 5.885, "b": 3.75, "c": 6.518, "beta": 102.9}, "sites": [["K", "2a", 0, 0, 0], ["Np", "2d", 0, 0.5, 0.5], ["N", "4i", 0.2616, 0, 0.6701]], "relaxed_in": "r²SCAN", "starting_structure": "a calculated one, made by putting other elements into a structure from the Materials Project or the Crystallography Open Database and relaxing it with the learned potential PET-OMat"}, "ground_state": {"method": "r²SCAN", "program": "dft", "energy_above_hull_meV_per_atom": 0, "magnetic_order": "antiferromagnetic", "kind_of_order_is_decided_in_this_method": false}, "notes_on_the_results": {"notes": ["Holes: 32.0 mₑ along b, 48.7 at 13° from [101] and 130 at 19° from [10−1], with a harmonic mean of 51. Their density-of-states mass, with all bands and valleys, is 29.3 mₑ. At the edge's own wavevector, the next band of its spin lies 0.07 eV lower. Among the states within 0.1 eV of the edge, that vertical distance falls to zero.", "The gap of these bands, 1.35 eV, is well under HSE06's, 2.84, so their edges may be other states than the real ones, or have other shapes.", "The magnetic cell is twice as large as the crystal's primitive cell. That folds the bands, so the next band can be the same one, brought from another wavevector.", "The remaining notes are on the crystal's structure and ground state.", "The crystal's relaxation began in space group R-3m with 4 atoms in the primitive cell, and didn't keep that symmetry.", "The pattern of the opposed spins is in doubt, since the order that was lowest in rougher runs seems to lack a change of structure by which the ground state gained.", "Against the structure on which the magnetic orders were first compared, the lowest one's relaxation strains the crystal by up to 6.4% and shifts atoms by up to 0.24 Å."], "on_the_method": {"known_error": "We have no test on magnets or on bands as narrow as its electrons' and holes', whose masses depend strongly on the functional, and whose real carriers often hop as small polarons."}}, "run_times": {"this_property": ["r²SCAN single point with band energies, 6 runs (8 atoms, 280 k-points, spin-polarised): from 62 s (bands at 320 k-points) to 99 s (bands at 109 k-points) on 16 vCPUs (AMD EPYC), summing to 9.0 min.", "BoltzTraP2, band interpolation and Boltzmann transport (8 atoms, 10 bands, 387 irreducible k-points): 13 s on 4 vCPUs (AMD EPYC).", "Together these used 2.4 vCPU-hours."]}}